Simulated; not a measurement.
{"formula": "Ca2Ir3Ga", "space_group": "R-3m", "property": "optical response and colour of a metal", "method": {"name": "r²SCAN", "program": "dft", "known_error": "In our tests on 21 metals, its reflectance near 633 nm missed the measured one by 4 percentage points in the median, but by 19 to 28 in copper, TiN and AuAl₂, and in an earlier test by 38 in VN."}, "notes": ["The spectrum is that of independent particles, without local fields or spin–orbit coupling. The free electrons' damping isn't calculated, but taken as 0.1 eV. The transitions between bands are smeared by 0.1 eV, and their lifetimes, which would smooth peaks and dips, are left out.", "A reflectance is a flat surface's at normal incidence, and the colour is that of its mirror reflection in daylight. They and ε are means over polarisations. The film is free-standing and has that mean ε, and the sunlight is AM1.5G. The sphere is far smaller than the wavelength, and a value for a range is a mean over photon energy. The dip is the lowest clear local minimum from 390 to 750 nm, and its place is only rough.", "The lowest plasmon is taken as the first energy at which ε₁ rises through zero with an ε₂ under 2, or under 5 if that zero is sharp. The strongest peak of energy loss can lie far higher. Over 8 eV ε₁ often grazes zero, so the plasmon can be many eV wide, and another zero could have counted. Its energy hasn't been tested against measurement."], "caution": "The crystal's structure or ground state is in some doubt; see the notes after the results.", "structure": {"cell": {"a": 5.474, "c": 12.329}, "sites": [["Ca", "6c", 0, 0, 0.3755], ["Ir", "9d", 0.5, 0, 0.5], ["Ga", "3a", 0, 0, 0]], "relaxed_in": "r²SCAN", "starting_structure": "a calculated one from the Alexandria database"}, "values": {"unscreened_plasma_energy_of_free_electrons_eV": 3.46, "least_unscreened_plasma_energy_over_polarisations_eV": 3.13, "polarisation_of_plasmon_and_onset": "along c", "lowest_plasmon_eV": 11.54, "interband_onset_eV": null, "reflectance_percent": {"450 nm": 62, "550 nm": 66, "633 nm": 63, "650 nm": 62}, "permittivity_at_633_nm": {"ε1": -8.1, "ε2": 23}, "dip_in_reflectance": {"wavelength_nm": 740, "reflectance_percent": 61}, "interband_ε2": {"0.5 eV": 71, "0.75 eV": 54, "1 eV": 43, "1.25 eV": 44, "1.5 eV": 32, "2 eV": 22, "3 eV": 9.3, "5 eV": 6.0}, "plasmonic_quality_−ε1/ε2_at_633_nm": 0.34, "colour_CIELAB": {"L*": 84, "a*": -3, "b*": 2, "C*": 4}, "sunlight_absorbed_by_an_opaque_piece_percent": 36, "daylight_through_a_10_nm_film_percent": 22, "width_of_hyperbolic_range_eV": 0.0, "absorption_of_a_small_sphere_in_water_um2_per_um3": {"400 to 700 nm": 17, "700 to 1350 nm": 4.6}, "mean_interband_ε2_from_800_to_2500_nm": 48}, "ground_state": {"method": "r²SCAN", "program": "dft", "energy_above_hull_meV_per_atom": 18, "magnetic_order": "none"}, "notes_on_the_results": {"notes": ["The free electrons' plasma energy is 3.46 eV (3.1 across c and 4.0 along c). The plasmon is given for light polarised along c, where the crystal conducts best. That polarisation's ε₁ first rises through zero at 1.45 eV, but with an ε₂ of 13 that is too damped to count as a plasmon. The lowest zero that is sharp, or has little loss, is the plasmon at 11.54 eV.", "For light polarised along c, the ε₂ of the transitions between bands is already over 1 at 0.3 eV, the lowest energy that is looked at, so no onset is given. A clear window, in which it stays under 1 just above the plasmon, is looked for only where the plasmon lies under 5 eV.", "At 633 nm, by axis, ε is −16 + 26i across c and 7.3 + 17i along c. Depending on the polarisation, it reflects 71% across c and 47% along c, a contrast of 24 points.", "The absorption of a small sphere of it in water has no strong, clear peak between 0.5 and 5 eV, but rises to 65 μm² per μm³ by 5 eV. The sphere's plasmon needs ε₁ near −3.5 and a small ε₂.", "From 5.65 eV to 8 eV, the highest that is looked at, ε₁ is negative for one polarisation and positive for another, and that is the widest of several such stretches. But to count as hyperbolic it has to be larger in size than ε₂ in both, and no such range is 0.05 eV wide. Within that stretch it comes nearest at 7.79 eV, where ε is 0.95 + 4.3i across c and −0.86 + 3.7i along c.", "The remaining notes are on the crystal's structure and ground state.", "Spin–orbit coupling takes the ground state's density of states at the Fermi level from 0.65 to 0.85 per eV per atom. So large a change may come from a sharp peak, and is then unreliable."]}, "run_times": {"this_property": ["r²SCAN single point with independent-particle optics (6 atoms, 676 k-points, 338-point k-mesh for the optics, 100 bands, k·p interpolation between the k-points): 56 s on 4 vCPUs (AMD EPYC)."]}}